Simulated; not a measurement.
{"formula": "AcInIO6", "space_group": "P312", "property": "plasma frequency and Fermi velocity", "method": {"name": "r²SCAN", "program": "The DFT code and BoltzTraP2 26.3.1", "known_error": "In our tests on 28 metals, its plasma frequencies missed the measured ones by 13% in the median and were mostly too high, most of all in the magnets Fe and FeSn, at 1.7 and 2.6 times the measured."}, "notes": ["BoltzTraP2 interpolated the bands from 489 irreducible k-points. The sums over the Fermi surface are at 300 K, without spin–orbit coupling. The plasma frequency is Drude's, unscreened. All electrons are taken to have one mean free path λ, which isn't calculated. Correlations that make electrons heavier are left out.", "These are the figures of the magnetic order that is given, and can change much with that order.", "The remaining notes are on the crystal's structure and ground state.", "Without a U, r²SCAN can turn an insulating oxide or halide with moments into a metal.", "r²SCAN can give a metal moments that are too large, or that the real one lacks, and can choose the wrong order."], "caution": "Some of these results are doubtful; see the notes after them.", "structure": {"cell": {"a": 5.509, "c": 5.343}, "sites": [["In", "1a", 0, 0, 0], ["Ac", "1d", "1/3", "2/3", 0.5], ["I", "1e", "2/3", "1/3", 0], ["O", "6l", 0.3554, 0.0464, 0.787]], "relaxed_in": "r²SCAN", "starting_structure": "a calculated one from the Alexandria database"}, "values": {"plasma_frequency_eV": 0.47, "rms_fermi_velocity_1e5_m_per_s": 1.4, "resistivity_times_mean_free_path_1e-16_ohm_m2": 424, "lowest_plasma_frequency_eV": 0.45, "highest_plasma_frequency_eV": 0.51, "resistivity_times_mean_free_path_along_best_axis_1e-16_ohm_m2": 336, "resistivity_times_mean_free_path_along_worst_axis_1e-16_ohm_m2": 488, "spin_polarisation_of_current_percent": -68}, "ground_state": {"method": "r²SCAN", "program": "dft", "energy_above_hull_meV_per_atom": 93, "magnetic_order": "ferromagnetic", "kind_of_order_is_decided_in_this_method": false}, "notes_on_the_results": {"notes": ["The plasma frequency is 0.45 eV in the ab plane and 0.51 along c, with a root mean square of 0.47.", "The resistivity times λ is 488 × 10⁻¹⁶ Ω m² in the ab plane and 336 along c, with a harmonic mean of 424.", "The mean plasma frequency is 0.19 eV for the majority spin and 0.43 eV for the minority spin, which add in squares. In these sums the two spins have 0.05 and 0.01 states per eV and atom, with root-mean-square velocities of 0.63 and 2.89 × 10⁵ m/s. With one relaxation time, the current's spin polarisation is 68%, in favour of the minority spin.", "In this method it has few carriers, whose number rests on a slight overlap of the bands, so these figures are only rough.", "The remaining notes are on the crystal's structure and ground state.", "The magnetic order is undecided, since a rougher run with opposed spins, which are slight within the atomic spheres, ended near or below parallel spins and wasn't followed up.", "Spin–orbit coupling takes the ground state's density of states at the Fermi level from 0.07 to 0.00 per eV per atom."]}, "run_times": {"this_property": ["r²SCAN single point with band energies, 5 runs (9 atoms, 9×9×9 k-mesh, spin-polarised): from 45 s (bands at 88 k-points) to 2.2 min (bands at 489 k-points) on 16 vCPUs (Intel Xeon), summing to 6.7 min.", "BoltzTraP2, band interpolation and Boltzmann transport, 3 runs (9 atoms, 2 bands): from 2 s (88 irreducible k-points) to 5 s (489 irreducible k-points) on 4 vCPUs (AMD EPYC), summing to 10 s.", "Together these used 1.8 vCPU-hours."]}}